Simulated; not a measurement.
{"formula": "BaSn(PO4)2", "space_group": "P-3", "property": "infrared spectrum", "method": {"name": "r²SCAN, from the harmonic vibrations at Γ and the Born charges", "program": "dft", "known_error": "In our tests of r²SCAN on 200 measured infrared and Raman lines of 41 crystals, half of the frequencies were within 1.6% and nine in ten within 7%, soft ones worst, but no intensity was compared with a measurement."}, "notes": ["By symmetry, the optical modes are 5Ag + 5Eg, seen in Raman spectra alone; and 6Au + 6Eu, seen in infrared spectra alone.", "Only a few kinds of bond are examined in naming a mode's motion, so it may also stretch others.", "The lines are at their harmonic, transverse frequencies. Stability away from Γ wasn't calculated. Intensities are areas, averaged over directions and for a mole of the formula as it's written. A relative one has the largest as 100, and is null where symmetry forbids the line. Brackets give the direction of the field that is absorbed. Only the main shares of the kinetic energy are given.", "The values leave out spin–orbit coupling.", "The remaining notes are on the crystal's structure and ground state.", "The gap in r²SCAN is typically 20 to 30% too narrow, by our tests."], "values": {"infrared_active_lines": 12, "strongest_line_cm-1": 1016, "its_intensity_km_per_mol": 4162, "total_intensity_km_per_mol": 8430, "highest_polar_longitudinal_frequency_cm-1": 1179, "lines": [{"frequency_cm-1": 75, "symmetry": "Eu (⊥ c)", "relative_intensity": 3, "raman_active": false, "kinetic_energy": "Ba 65%, O 15%, Sn 15%"}, {"frequency_cm-1": 103, "symmetry": "Au (∥ c)", "relative_intensity": 4, "raman_active": false, "kinetic_energy": "Ba 65%, O 23%"}, {"frequency_cm-1": 115, "symmetry": "Eg", "relative_intensity": null, "raman_active": true, "kinetic_energy": "O 89%", "motion": "turns PO₄ groups"}, {"frequency_cm-1": 136, "symmetry": "Eu (⊥ c)", "relative_intensity": 3, "raman_active": false, "kinetic_energy": "O 86%", "motion": "turns PO₄ groups"}, {"frequency_cm-1": 206, "symmetry": "Ag", "relative_intensity": null, "raman_active": true, "kinetic_energy": "O 74%, P 26%", "motion": "shifts PO₄ groups"}, {"frequency_cm-1": 224, "symmetry": "Au (∥ c)", "relative_intensity": 2, "raman_active": false, "kinetic_energy": "O 64%, Sn 31%", "motion": "turns PO₄ groups"}, {"frequency_cm-1": 241, "symmetry": "Eg", "relative_intensity": null, "raman_active": true, "kinetic_energy": "O 84%, P 16%"}, {"frequency_cm-1": 259, "symmetry": "Eu (⊥ c)", "relative_intensity": 21, "raman_active": false, "kinetic_energy": "O 51%, Sn 42%"}, {"frequency_cm-1": 351, "symmetry": "Ag", "relative_intensity": null, "raman_active": true, "kinetic_energy": "O 86%", "motion": "turns PO₄ groups"}, {"frequency_cm-1": 397, "symmetry": "Au (∥ c)", "relative_intensity": 4, "raman_active": false, "kinetic_energy": "O 53%, Sn 38%"}, {"frequency_cm-1": 414, "symmetry": "Eu (⊥ c)", "relative_intensity": 3, "raman_active": false, "kinetic_energy": "O 93%", "motion": "bends PO₄ groups"}, {"frequency_cm-1": 431, "symmetry": "Eg", "relative_intensity": null, "raman_active": true, "kinetic_energy": "O 96%", "motion": "bends PO₄ groups"}, {"frequency_cm-1": 515, "symmetry": "Au (∥ c)", "relative_intensity": 7, "raman_active": false, "kinetic_energy": "O 75%, P 25%", "motion": "bends PO₄ groups"}, {"frequency_cm-1": 537, "symmetry": "Ag", "relative_intensity": null, "raman_active": true, "kinetic_energy": "O 83%, P 17%", "motion": "bends PO₄ groups"}, {"frequency_cm-1": 610, "symmetry": "Eg", "relative_intensity": null, "raman_active": true, "kinetic_energy": "O 68%, P 32%", "motion": "bends PO₄ groups"}, {"frequency_cm-1": 615, "symmetry": "Eu (⊥ c)", "relative_intensity": 12, "raman_active": false, "kinetic_energy": "O 61%, P 35%", "motion": "bends PO₄ groups"}, {"frequency_cm-1": 984, "symmetry": "Eg", "relative_intensity": null, "raman_active": true, "kinetic_energy": "O 64%, P 36%", "motion": "stretches P–O antisymmetrically"}, {"frequency_cm-1": 1009, "symmetry": "Au (∥ c)", "relative_intensity": 7, "raman_active": false, "kinetic_energy": "O 98%", "motion": "stretches P–O symmetrically"}, {"frequency_cm-1": 1016, "symmetry": "Eu (⊥ c)", "relative_intensity": 100, "raman_active": false, "kinetic_energy": "O 65%, P 35%", "motion": "stretches P–O antisymmetrically"}, {"frequency_cm-1": 1017, "symmetry": "Ag", "relative_intensity": null, "raman_active": true, "kinetic_energy": "O 100%", "motion": "stretches P–O symmetrically"}, {"frequency_cm-1": 1095, "symmetry": "Au (∥ c)", "relative_intensity": 37, "raman_active": false, "kinetic_energy": "O 58%, P 42%", "motion": "stretches P–O antisymmetrically"}, {"frequency_cm-1": 1177, "symmetry": "Ag", "relative_intensity": null, "raman_active": true, "kinetic_energy": "O 57%, P 43%", "motion": "stretches P–O antisymmetrically"}]}, "structure": {"cell": {"a": 4.916, "c": 7.842}, "sites": [["Ba", "1a", 0, 0, 0], ["Sn", "1b", 0, 0, 0.5], ["P", "2d", "1/3", "2/3", 0.2745], ["O", "2d", "1/3", "2/3", 0.0816], ["O", "6g", 0.0606, 0.3497, 0.3386]], "relaxed_in": "r²SCAN", "starting_structure": "a calculated one from the Alexandria database"}, "ground_state": {"method": "r²SCAN", "program": "dft", "energy_above_hull_meV_per_atom": 0, "magnetic_order": "none"}, "notes_on_the_results": {"notes": ["The Born charges, as means over directions and each element's atoms, are 2.72 for Ba, 4.26 for Sn, 3.57 for P and −1.77 for O. A line's dipole needn't follow from the mean Born charges, since their principal values run from −2.96 to −1.14 for O."]}, "run_times": {"this_property": ["r²SCAN DFPT Γ-point phonons, permittivity and Born charges with their ground state (12 atoms, 75 k-points, further k-points of its own for the field's response): 32 s on 16 vCPUs (Intel Xeon)."]}}